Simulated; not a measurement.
{"defect": "a vacancy of C", "place": "6.4 Å into the 4H-SiC from interface 1, the Si face, (0001), of 4H-SiC under nitrided SiO₂", "stack": "nitrided SiO₂ on the polar faces of 4H-SiC", "series": ["the C vacancy in a stack of nitrided SiO₂ on the polar faces of 4H-SiC, by its depth at interface 1, the Si face, (0001), of 4H-SiC under nitrided SiO₂"], "model": "The clean cell has 283 atoms and is 11.1 × 11.1 Å in the plane. It repeats 15 Å of 4H-SiC and 12 Å of amorphous SiO₂, with no vacuum. In the plane the 4H-SiC has r²SCAN's lattice constant (a = 3.078 Å). The film is one small, fully bonded network of about 2.3 g/cm³, which stands in for the glass. It has five N atoms near interface 1, but its band edges and permittivity are taken as the pure oxide's. Interface 1 has six Si–O and five Si–N bonds to the film, with one C adatom on three Si. Interface 2 has three C–Si and three C–O bonds to the film, with eight threefold N atoms in place of C. The cell is one of 48 networks that were annealed by switching bonds under a model of springs, with three H atoms on chosen sorts of site. The learned potential PET-MAD relaxed the lowest, and r²SCAN chose among eight for a low energy, a clean gap, a small field in the channel and a usual density. The cell was aged until 47 anneals and pushes with PET-MAD proposed nothing that r²SCAN put 0.01 eV lower. r²SCAN then relaxed its atoms and its period. A real interface has many local structures, and this is only one.", "method": "Plane-wave PAW DFT in our DFT code, with waves that fade out about a cutoff of 510 eV and end at 561, the one k-point (¼, ¼, ¼) and 0.01 eV of Gaussian smearing. The meta-GGA r²SCAN and the screened hybrid HSE06 each relaxed all the atoms, at a fixed lattice. The learned potential PET-MAD, which knows no charge, relaxed 78 starts near this site and proposed 30 forms. Rough neutral single points, and then the relaxed states' orbitals, suggested which charges could be stable with the Fermi level between about -0.2 and 3.4 eV on HSE06's scale below. No charge past ±4 was tried, nor past ±2 in a cell that differs from the clean one only by an O atom or an added H. r²SCAN relaxed the likeliest forms, and some that were built by rule, with the charge +4, +3, +2, +1, 0, −1, −2, −3 or −4. In each charge that it held, it also relaxed any new form among the lowest two that another learned potential found from those forms and 32 or more distortions. That search had two rounds, whose starts and forms are counted together, repeats included. The second had more and other distortions, and handed up to twice as many forms to r²SCAN. HSE06 relaxed the lowest of them and further starts, with the charge +2, +1, 0, −1, −2 or −3. Each charge's lowest state was then solved again, in every functional, with a free spin and a search for lower electronic states. A charge counts only if it stays at the defect. Its periodic images are removed by this study's own solution of Komsa and Pasquarello's model, with a Gaussian charge and a fitted dipole between layers of calculated permittivity, lined up at the far atoms. As a check, HSE06 relaxed each state again in a cell of twice the area, without that search. A layer's band edges are calculated apart, in the same functional on a k-mesh, and lined up by the potential at its inner atoms. They are the bulk material's, and lack a thin layer's confinement, though a monolayer's are those of the lone sheet. A crystal's have r²SCAN's shift from spin–orbit coupling, which nothing else has, and a glass's lie in the tails of its bands. No energy has vibrations or temperature.", "known_errors": "Against 10 measured levels of dangling bonds at Si and SiC under SiO₂, HSE06 was 0.58 eV off on average (28% of the gap). That failed our check, as it did no better between like cases than predicting no change. On Si its +1/0 levels were on average 0.31 eV too low (28%), and its 0/−1 levels 0.13 eV too high (12%). On SiC those of a C adatom over a second-layer C, which may not be the measured centre, were 2.01 eV too high (62%). On the hollow site, which was tried afterwards, its +1/0 level was 0.43 eV too low (13%), and its 0/−1 level 0.92 eV too high (28%). Against 46 measured levels of main-group defects in bulk crystals, placed in the middle of such stacks' channels, HSE06 gave a value for 43, and was 0.13 eV off on average (7% of the gap). That missed our marks, but beat predicting no change between like cases. Against 24 measured levels of transition metals placed likewise, HSE06 was 0.18 eV off on average (13% of the gap). That passed our check. Against 9 measured levels in insulators, which are less surely assigned, HSE06 gave a value for 7, and was 0.54 eV off on average (8% of the insulator's calculated gap), mostly too low. That missed our marks, but beat predicting no change between like cases. Against 36 measured valence offsets at insulators, HSE06 was 0.73 eV off on average (36% of their size), mostly too low. That missed our marks, but beat predicting no change between like cases. HSE06's isotropic hyperfine couplings were a median of 22% from 9 measured ones. That missed our marks, but beat predicting no change between like cases. A 4×4 k-mesh moved r²SCAN's formation energies of seven defects by up to 0.03 eV (about 1%) in a stack on Si that is 12 Å wide, and a Si vacancy's by 0.18 eV (about 5%) in one of 11 Å. The search for forms had one round unless the method says two, and it can miss a lower one, above all in a glass. After one round, a harder search put some charge over 0.1 eV lower in r²SCAN in 18 of 70 random defects, by 0.55 eV on average (19% of those formation energies) and up to 1.3. After two, a third round did so in 8 of 50 others, by 0.47 eV on average (23% of those formation energies) and up to 1.0. A state with fewer than two unpaired electrons had our DFT code's light search for lower electronic states, and its standard one lowered none of 180 such states. In 139 defects, VASP's r²SCAN levels on the same structures differed by 0.02 eV on average (0.8% of the first layer's HSE06 gap).", "conventions": "Edges, levels and orbitals count from each functional's own valence edge of 4H-SiC, where that layer comes nearest to the defect. A formation energy has the Fermi level there, and exchanges atoms with graphite. A solid element has its r²SCAN structure, a dense k-mesh, and no spin unless it's Cr, Mn, Fe, Co or Ni. Atoms keep their numbers in the clean stack. The near atoms' places count from the defect's centre, with z across the layers. Each is at its periodic image nearest that, so a bond may cross the cell's edge. An IAO charge is an atom's charge in our DFT code's intrinsic atomic orbitals. A distortion includes any shift of whole layers against each other, which so small a cell can exaggerate.", "the_site_in_the_clean_stack_in_HSE06": {"atoms": [{"atom": "C91", "bonds_angstrom": ["Si 1.873", "Si 1.879", "Si 1.881", "Si 1.885"], "bond_angles_degrees": [108.2, 108.7, 108.9, 109.5, 110.3, 111.1], "iao_charge": -1.06}], "distances_between_its_neighbours_angstrom": [3.04, 3.05, 3.07, 3.07, 3.09, 3.1]}, "band_edges_eV": {"HSE06": {"4H-SiC": {"valence": 0.0, "conduction": 3.13}, "amorphous SiO₂": {"valence": -2.48, "conduction": 4.99}}, "HISS": {"4H-SiC": {"valence": 0.0, "conduction": 3.67}, "amorphous SiO₂": {"valence": -2.87, "conduction": 5.68}}, "TASK": {"4H-SiC": {"valence": 0.0, "conduction": 2.96}, "amorphous SiO₂": {"valence": -2.3, "conduction": 6.2}}, "r²SCAN": {"4H-SiC": {"valence": 0.0, "conduction": 2.6}, "amorphous SiO₂": {"valence": -2.05, "conduction": 4.31}}, "G₀W₀ from HSE06, in the bulk crystal, on HSE06's scale, with no like correction to the defect's levels": {"known_error": "G₀W₀'s edges aren't shown to be better than the hybrids'. It has no vertex terms or vibrations, its gap of Si is 1.41 eV, or 26% over the 1.12 measured at room temperature, and a start from r²SCAN made seven crystals' gaps 6 to 15% narrower.", "4H-SiC": {"valence": -0.68, "conduction": 3.01}}}, "lowest held charges as the Fermi level rises through the gap of 4H-SiC": {"HSE06": ["+2", "+1", "0", "−1", "−2"], "HISS": ["+2", "+1", "0", "−1", "−2"], "TASK": ["+2", "+1", "0", "−2"], "r²SCAN": ["+2", "+1", "0", "−1", "−2"]}, "charge_transition_levels": [{"charges": "+2/+1", "eV": {"HSE06": 1.44, "HISS": 1.78, "TASK": 1.2, "r²SCAN": 1.03}, "against 4H-SiC": {"in the gap": ["HSE06", "HISS", "TASK", "r²SCAN"]}, "in_HSE06": {"both_charges_can_be_the_lowest": true, "mass_weighted_distortion_angstrom_root_u": 2.2, "from the edges of 4H-SiC, eV": {"over_valence": 1.44, "under_conduction": 1.69}, "from the edges of amorphous SiO₂, eV": {"over_valence": 3.93, "under_conduction": 3.55}, "at the fixed atoms of charge +2": {"vertical_level_eV": 2.05, "relaxation_energy_eV": 0.61}, "at the fixed atoms of charge +1": {"vertical_level_eV": 0.76, "relaxation_energy_eV": 0.68}, "eV in a cell of twice the area": 1.43}}, {"charges": "+1/0", "eV": {"HSE06": 1.51, "HISS": 1.86, "TASK": 1.24, "r²SCAN": 1.24}, "against 4H-SiC": {"in the gap": ["HSE06", "HISS", "TASK", "r²SCAN"]}, "in_HSE06": {"both_charges_can_be_the_lowest": true, "mass_weighted_distortion_angstrom_root_u": 2.1, "from the edges of 4H-SiC, eV": {"over_valence": 1.51, "under_conduction": 1.63}, "from the edges of amorphous SiO₂, eV": {"over_valence": 3.99, "under_conduction": 3.48}, "at the fixed atoms of charge +1": {"vertical_level_eV": 2.19, "relaxation_energy_eV": 0.68}, "at the fixed atoms of charge 0": {"vertical_level_eV": 0.81, "relaxation_energy_eV": 0.7}, "eV in a cell of twice the area": 1.51}}, {"charges": "0/−1", "eV": {"HSE06": 2.74, "HISS": 3.14, "TASK": 2.54, "r²SCAN": 2.28}, "against 4H-SiC": {"in the gap": ["HSE06", "HISS", "TASK", "r²SCAN"]}, "in_HSE06": {"both_charges_can_be_the_lowest": true, "mass_weighted_distortion_angstrom_root_u": 1.7, "from the edges of 4H-SiC, eV": {"over_valence": 2.74, "under_conduction": 0.39}, "from the edges of amorphous SiO₂, eV": {"over_valence": 5.23, "under_conduction": 2.25}, "at the fixed atoms of charge 0": {"vertical_level_eV": 3.26, "relaxation_energy_eV": 0.52}, "at the fixed atoms of charge −1": {"vertical_level_eV": 2.16, "relaxation_energy_eV": 0.58}, "eV in a cell of twice the area": 2.77}}, {"charges": "−1/−2", "eV": {"HSE06": 2.86, "HISS": 3.29, "TASK": 2.41, "r²SCAN": 2.44}, "against 4H-SiC": {"in the gap": ["HSE06", "HISS", "TASK", "r²SCAN"]}, "in_HSE06": {"both_charges_can_be_the_lowest": true, "mass_weighted_distortion_angstrom_root_u": 3.1, "note": "The two charges differ in their bonds, so the distortion and any relaxation energy include that rebonding, which may have a barrier.", "from the edges of 4H-SiC, eV": {"over_valence": 2.86, "under_conduction": 0.28}, "from the edges of amorphous SiO₂, eV": {"over_valence": 5.34, "under_conduction": 2.13}, "at the fixed atoms of charge −1": {"vertical_level_eV": 3.58, "relaxation_energy_eV": 0.72}, "at the fixed atoms of charge −2": {"vertical_level_eV": 2.16, "relaxation_energy_eV": 0.7}, "eV in a cell of twice the area": 2.83}}], "U = E(q+1) + E(q−1) − 2E(q), in eV, by q": {"+1": {"HSE06": 0.07, "HISS": 0.09, "TASK": 0.04, "r²SCAN": 0.21}, "0": {"HSE06": 1.23, "HISS": 1.28, "TASK": 1.3, "r²SCAN": 1.04}, "−1": {"HSE06": 0.12, "HISS": 0.15, "TASK": -0.12, "r²SCAN": 0.16}}, "charge_states": [{"charge": "+2", "formation_energy_eV": {"HSE06": 1.57, "HISS": 1.37, "r²SCAN": 2.32}, "in_HSE06": {"net_spin_moment_mu_B": 0, "atoms": [{"atom": "Si107", "bonds_angstrom": {"C122": 1.827, "C94": 1.846, "C92": 1.872}, "bond_angles_degrees": [111.2, 111.5, 112.3], "iao_charge": 0.87, "iao_charge_in_the_clean_stack": 1.06}, {"atom": "Si76", "bonds_angstrom": {"C62": 1.83, "C61": 1.831, "C67": 1.833}, "bond_angles_degrees": [114.9, 115.2, 115.3], "iao_charge": 0.98, "iao_charge_in_the_clean_stack": 1.07}, {"atom": "Si106", "bonds_angstrom": {"C105": 1.851, "C99": 1.854, "C121": 1.858}, "bond_angles_degrees": [110.9, 113.3, 114.3], "iao_charge": 0.89, "iao_charge_in_the_clean_stack": 1.05}, {"atom": "Si116", "bonds_angstrom": {"C96": 1.85, "C102": 1.857, "C131": 1.858}, "bond_angles_degrees": [112.0, 113.3, 114.2], "iao_charge": 0.89, "iao_charge_in_the_clean_stack": 1.05}], "distances_across_the_defect_angstrom": {"Si107–Si116": 3.2, "Si107–Si106": 3.22, "Si106–Si116": 3.24, "Si107–Si76": 3.26, "Si76–Si106": 3.34, "Si76–Si116": 3.38}, "largest_move_of_a_host_atom_angstrom": {"within 5 Å": 0.19, "beyond": 0.05}, "localised_orbitals": [{"eV": 1.92, "spin": "both", "filling": 0.0, "share_on_the_near_atoms": 0.73, "largest_shares": {"Si106": 0.16, "Si107": 0.15, "Si76": 0.1, "Si116": 0.08}}, {"eV": 2.0, "spin": "both", "filling": 0.0, "share_on_the_near_atoms": 0.73, "largest_shares": {"Si116": 0.23, "Si106": 0.16, "C102": 0.05, "Si107": 0.05}}, {"eV": 2.22, "spin": "both", "filling": 0.0, "share_on_the_near_atoms": 0.71, "largest_shares": {"Si76": 0.22, "Si107": 0.16, "C67": 0.05, "Si106": 0.05}}], "included_correction_for_periodic_images_eV": 0.29, "near_atoms_angstrom": {"Si107": [0.47, 1.79, 0.63], "Si106": [-1.8, -0.5, 0.7], "Si116": [1.35, -1.29, 0.73], "Si76": [-0.01, 0.02, -2.07], "C122": [0.45, 1.68, 2.45], "C96": [0.83, -2.93, 0.04], "C67": [-0.43, -1.71, -2.48], "C105": [-2.12, -2.19, 0.02], "C102": [2.96, -0.71, 0.03], "C62": [1.71, 0.52, -2.47], "C99": [-2.97, 0.74, -0.01], "C61": [-1.29, 1.25, -2.49], "C92": [-0.85, 2.95, 0.0], "C94": [2.15, 2.23, 0.0], "C121": [-1.69, -0.46, 2.56], "C131": [1.26, -1.22, 2.59], "Si136": [0.0, 0.03, 3.25]}}, "change of HSE06's formation energy in a cell of twice the area, eV": 0.0}, {"charge": "+1", "formation_energy_eV": {"HSE06": 3.01, "HISS": 3.15, "r²SCAN": 3.35}, "in_HSE06": {"net_spin_moment_mu_B": 1, "atoms": [{"atom": "Si107", "bonds_angstrom": {"C94": 1.859, "C92": 1.883, "C122": 1.889}, "bond_angles_degrees": [107.0, 107.1, 113.0], "iao_charge": 0.79, "iao_charge_in_the_clean_stack": 1.06}, {"atom": "Si76", "bonds_angstrom": {"C62": 1.852, "C61": 1.854, "C67": 1.903}, "bond_angles_degrees": [109.0, 109.6, 114.6], "iao_charge": 0.84, "iao_charge_in_the_clean_stack": 1.07}, {"atom": "Si106", "bonds_angstrom": {"C105": 1.854, "C121": 1.864, "C99": 1.903}, "bond_angles_degrees": [107.7, 111.3, 113.8], "iao_charge": 0.82, "iao_charge_in_the_clean_stack": 1.05}, {"atom": "Si116", "bonds_angstrom": {"C96": 1.855, "C131": 1.867, "C102": 1.907}, "bond_angles_degrees": [108.9, 111.1, 113.5], "iao_charge": 0.83, "iao_charge_in_the_clean_stack": 1.05}], "distances_across_the_defect_angstrom": {"Si107–Si76": 2.92, "Si106–Si116": 3.04, "Si107–Si116": 3.13, "Si107–Si106": 3.16, "Si76–Si106": 3.23, "Si76–Si116": 3.25}, "largest_move_of_a_host_atom_angstrom": {"within 5 Å": 0.13, "beyond": 0.05}, "hirshfeld_spins": {"Si106": 0.15, "Si76": 0.14, "Si107": 0.14, "Si116": 0.13}, "hyperfine_couplings_MHz": [{"atom": "Si106", "isotope": "Si-29", "isotropic": -125.9, "principal_values": [-164.0, -108.0, -105.8]}, {"atom": "Si107", "isotope": "Si-29", "isotropic": -125.0, "principal_values": [-156.2, -110.3, -108.4]}, {"atom": "Si76", "isotope": "Si-29", "isotropic": -102.6, "principal_values": [-137.1, -86.6, -84.2]}, {"atom": "Si116", "isotope": "Si-29", "isotropic": -104.0, "principal_values": [-136.6, -88.7, -86.5]}], "localised_orbitals": [{"eV": 0.89, "spin": "up", "filling": 1.0, "share_on_the_near_atoms": 0.79, "largest_shares": {"Si106": 0.13, "Si107": 0.12, "Si76": 0.12, "Si116": 0.12}}, {"eV": 2.08, "spin": "down", "filling": 0.0, "share_on_the_near_atoms": 0.76, "largest_shares": {"Si106": 0.13, "Si76": 0.13, "Si107": 0.13, "Si116": 0.12}}, {"eV": 2.38, "spin": "up", "filling": 0.0, "share_on_the_near_atoms": 0.73, "largest_shares": {"Si116": 0.2, "Si106": 0.19, "C99": 0.05, "C102": 0.05}}, {"eV": 2.56, "spin": "down", "filling": 0.0, "share_on_the_near_atoms": 0.71, "largest_shares": {"Si116": 0.19, "Si106": 0.18, "Si107": 0.05, "C102": 0.05}}], "included_correction_for_periodic_images_eV": 0.08, "near_atoms_angstrom": {"Si107": [0.46, 1.73, 0.49], "Si76": [0.03, 0.13, -1.91], "Si106": [-1.71, -0.55, 0.73], "Si116": [1.24, -1.29, 0.75], "C122": [0.44, 1.64, 2.38], "C67": [-0.42, -1.65, -2.43], "C102": [2.91, -0.72, 0.04], "C99": [-2.93, 0.71, 0.0], "C96": [0.83, -2.96, 0.05], "C105": [-2.14, -2.22, 0.04], "C62": [1.73, 0.54, -2.5], "C61": [-1.29, 1.28, -2.51], "C92": [-0.86, 2.98, -0.01], "C94": [2.17, 2.25, -0.01], "C121": [-1.7, -0.49, 2.59], "C131": [1.26, -1.25, 2.62], "Si136": [0.0, 0.01, 3.24]}}, "change of HSE06's formation energy in a cell of twice the area, eV": -0.01, "higher_forms_without_the_electronic_search": {"r²SCAN": [{"eV_higher": 0.15, "net_spin_moment_mu_B": 1}, {"eV_higher": 0.23, "net_spin_moment_mu_B": 1}]}}, {"charge": "0", "formation_energy_eV": {"HSE06": 4.52, "HISS": 5.01, "r²SCAN": 4.59}, "in_HSE06": {"net_spin_moment_mu_B": 0, "atoms": [{"atom": "Si107", "bonds_angstrom": {"C94": 1.873, "C92": 1.894, "C122": 1.959}, "bond_angles_degrees": [103.2, 103.3, 113.0], "iao_charge": 0.72, "iao_charge_in_the_clean_stack": 1.06}, {"atom": "Si76", "bonds_angstrom": {"C62": 1.866, "C61": 1.87, "C67": 1.979}, "bond_angles_degrees": [104.4, 105.2, 114.2], "iao_charge": 0.75, "iao_charge_in_the_clean_stack": 1.07}, {"atom": "Si106", "bonds_angstrom": {"C105": 1.866, "C121": 1.876, "C99": 1.982}, "bond_angles_degrees": [103.0, 107.0, 113.3], "iao_charge": 0.73, "iao_charge_in_the_clean_stack": 1.05}, {"atom": "Si116", "bonds_angstrom": {"C96": 1.867, "C131": 1.882, "C102": 1.99}, "bond_angles_degrees": [104.3, 106.6, 112.9], "iao_charge": 0.74, "iao_charge_in_the_clean_stack": 1.05}], "distances_across_the_defect_angstrom": {"Si107–Si76": 2.64, "Si106–Si116": 2.75, "Si107–Si116": 3.07, "Si107–Si106": 3.09, "Si76–Si106": 3.16, "Si76–Si116": 3.17}, "largest_move_of_a_host_atom_angstrom": {"within 5 Å": 0.26, "beyond": 0.09}, "localised_orbitals": [{"eV": 0.95, "spin": "both", "filling": 1.0, "share_on_the_near_atoms": 0.79, "largest_shares": {"Si106": 0.13, "Si116": 0.12, "Si76": 0.12, "Si107": 0.12}}, {"eV": 3.12, "spin": "both", "filling": 0.0, "share_on_the_near_atoms": 0.67, "largest_shares": {"Si106": 0.16, "Si116": 0.16, "C99": 0.06, "C102": 0.06}}, {"eV": 3.4, "spin": "both", "filling": 0.0, "share_on_the_near_atoms": 0.52, "largest_shares": {"Si76": 0.13, "Si107": 0.12, "C67": 0.05, "Si106": 0.04}}], "included_correction_for_periodic_images_eV": 0.0, "near_atoms_angstrom": {"Si107": [0.45, 1.69, 0.37], "Si76": [0.06, 0.24, -1.81], "Si116": [1.09, -1.28, 0.77], "Si106": [-1.58, -0.61, 0.75], "C122": [0.44, 1.6, 2.32], "C67": [-0.4, -1.59, -2.38], "C102": [2.85, -0.72, 0.04], "C99": [-2.88, 0.68, 0.01], "C96": [0.82, -2.99, 0.07], "C105": [-2.16, -2.24, 0.05], "C92": [-0.86, 3.0, -0.02], "C62": [1.75, 0.57, -2.52], "C61": [-1.29, 1.31, -2.53], "C94": [2.19, 2.26, -0.02], "C121": [-1.72, -0.52, 2.62], "C131": [1.25, -1.28, 2.65], "Si136": [-0.01, -0.02, 3.23]}}, "change of HSE06's formation energy in a cell of twice the area, eV": -0.01, "higher_forms_without_the_electronic_search": {"r²SCAN": [{"eV_higher": 0.3, "net_spin_moment_mu_B": 0}, {"eV_higher": 0.49, "net_spin_moment_mu_B": 0}]}}, {"charge": "−1", "formation_energy_eV": {"HSE06": 7.26, "HISS": 8.15, "r²SCAN": 6.87}, "in_HSE06": {"net_spin_moment_mu_B": 1, "atoms": [{"atom": "Si107", "bonds_angstrom": {"C94": 1.912, "C92": 1.945, "C122": 1.977, "Si76": 2.495}, "bond_angles_degrees": [97.7, 99.1, 99.9, 100.2, 108.1, 148.2], "iao_charge": 0.72, "iao_charge_in_the_clean_stack": 1.06}, {"atom": "Si76", "bonds_angstrom": {"C62": 1.891, "C61": 1.893, "C67": 1.995, "Si107": 2.495}, "bond_angles_degrees": [97.3, 98.7, 102.8, 103.1, 112.7, 141.5], "iao_charge": 0.73, "iao_charge_in_the_clean_stack": 1.07}, {"atom": "Si106", "bonds_angstrom": {"C105": 1.9, "C121": 1.908, "C99": 1.958}, "bond_angles_degrees": [104.6, 108.9, 109.0], "iao_charge": 0.57, "iao_charge_in_the_clean_stack": 1.05}, {"atom": "Si116", "bonds_angstrom": {"C96": 1.903, "C131": 1.91, "C102": 1.96}, "bond_angles_degrees": [105.4, 108.9, 108.9], "iao_charge": 0.57, "iao_charge_in_the_clean_stack": 1.05}], "distances_across_the_defect_angstrom": {"Si107–Si76": 2.5, "Si107–Si116": 2.91, "Si106–Si116": 2.91, "Si107–Si106": 2.92, "Si76–Si106": 3.06, "Si76–Si116": 3.09}, "new_bonds_angstrom": {"Si76–Si107": 2.5}, "largest_move_of_a_host_atom_angstrom": {"within 5 Å": 0.3, "beyond": 0.09}, "hirshfeld_spins": {"Si116": 0.2, "Si106": 0.19, "Si107": 0.1, "Si76": 0.06}, "hyperfine_couplings_MHz": [{"atom": "Si116", "isotope": "Si-29", "isotropic": -328.8, "principal_values": [-385.6, -303.0, -297.8]}, {"atom": "Si106", "isotope": "Si-29", "isotropic": -324.4, "principal_values": [-379.0, -300.1, -294.2]}, {"atom": "C102", "isotope": "C-13", "isotropic": 50.0, "principal_values": [44.4, 44.6, 61.1]}, {"atom": "C99", "isotope": "C-13", "isotropic": 49.1, "principal_values": [43.4, 43.7, 60.3]}], "localised_orbitals": [{"eV": 1.63, "spin": "up", "filling": 1.0, "share_on_the_near_atoms": 0.8, "largest_shares": {"Si106": 0.13, "Si76": 0.13, "Si116": 0.13, "Si107": 0.11}}, {"eV": 1.81, "spin": "down", "filling": 1.0, "share_on_the_near_atoms": 0.8, "largest_shares": {"Si106": 0.14, "Si116": 0.14, "Si76": 0.12, "Si107": 0.1}}, {"eV": 2.32, "spin": "up", "filling": 1.0, "share_on_the_near_atoms": 0.79, "largest_shares": {"Si116": 0.19, "Si106": 0.19, "Si107": 0.08, "C99": 0.07}}, {"eV": 3.5, "spin": "down", "filling": 0.0, "share_on_the_near_atoms": 0.67, "largest_shares": {"Si116": 0.16, "Si106": 0.15, "Si107": 0.07, "C99": 0.05}}, {"eV": 3.73, "spin": "up", "filling": 0.0, "share_on_the_near_atoms": 0.36, "largest_shares": {"Si76": 0.08, "Si107": 0.08, "C67": 0.04, "Si106": 0.04}}], "included_correction_for_periodic_images_eV": 0.07, "near_atoms_angstrom": {"Si107": [0.41, 1.56, 0.35], "Si76": [0.05, 0.24, -1.74], "Si106": [-1.63, -0.5, 0.7], "Si116": [1.2, -1.22, 0.73], "C122": [0.43, 1.59, 2.33], "C67": [-0.4, -1.59, -2.38], "C102": [2.97, -0.74, 0.04], "C99": [-2.99, 0.72, 0.0], "C105": [-2.15, -2.21, 0.05], "C96": [0.85, -2.97, 0.07], "C92": [-0.87, 2.97, -0.01], "C94": [2.16, 2.23, -0.01], "C62": [1.75, 0.55, -2.51], "C61": [-1.31, 1.3, -2.52], "C121": [-1.72, -0.51, 2.61], "C131": [1.27, -1.28, 2.64], "Si136": [-0.01, -0.02, 3.2]}}, "change of HSE06's formation energy in a cell of twice the area, eV": 0.03, "higher_forms_without_the_electronic_search": {"r²SCAN": [{"eV_higher": 0.22, "net_spin_moment_mu_B": 1}]}}, {"charge": "−2", "formation_energy_eV": {"HSE06": 10.12, "HISS": 11.44, "r²SCAN": 9.31}, "in_HSE06": {"net_spin_moment_mu_B": 0, "atoms": [{"atom": "Si107", "bonds_angstrom": {"C122": 2.026, "C94": 2.118, "C92": 2.232, "Si76": 2.425, "Si116": 2.456, "Si106": 2.478}, "iao_charge": 0.52, "iao_charge_in_the_clean_stack": 1.06}, {"atom": "Si76", "bonds_angstrom": {"C62": 1.894, "C61": 1.9, "C67": 1.968, "Si107": 2.425}, "bond_angles_degrees": [100.5, 102.5, 104.6, 104.7, 113.3, 131.4], "iao_charge": 0.65, "iao_charge_in_the_clean_stack": 1.07}, {"atom": "Si106", "bonds_angstrom": {"C99": 1.916, "C121": 1.92, "C105": 1.958, "Si107": 2.478}, "bond_angles_degrees": [101.4, 101.5, 103.7, 104.8, 113.6, 132.0], "iao_charge": 0.58, "iao_charge_in_the_clean_stack": 1.05}, {"atom": "Si116", "bonds_angstrom": {"C102": 1.914, "C131": 1.928, "C96": 1.955, "Si107": 2.456}, "bond_angles_degrees": [98.8, 101.9, 104.7, 104.9, 113.5, 133.0], "iao_charge": 0.58, "iao_charge_in_the_clean_stack": 1.05}], "distances_across_the_defect_angstrom": {"Si107–Si76": 2.43, "Si107–Si116": 2.46, "Si107–Si106": 2.48, "Si106–Si116": 3.08, "Si76–Si106": 3.11, "Si76–Si116": 3.14}, "new_bonds_angstrom": {"Si76–Si107": 2.43, "Si106–Si107": 2.48, "Si107–Si116": 2.46}, "largest_move_of_a_host_atom_angstrom": {"within 5 Å": 0.65, "beyond": 0.09}, "localised_orbitals": [{"eV": 2.21, "spin": "both", "filling": 1.0, "share_on_the_near_atoms": 0.79, "largest_shares": {"Si76": 0.17, "Si116": 0.13, "Si107": 0.12, "C122": 0.07}}, {"eV": 2.31, "spin": "both", "filling": 1.0, "share_on_the_near_atoms": 0.79, "largest_shares": {"Si106": 0.19, "Si107": 0.13, "Si116": 0.1, "C94": 0.08}}], "included_correction_for_periodic_images_eV": 0.28, "near_atoms_angstrom": {"Si107": [0.32, 1.11, 0.42], "Si76": [0.05, 0.2, -1.81], "Si106": [-1.67, -0.34, 0.72], "Si116": [1.32, -1.11, 0.74], "C122": [0.44, 1.58, 2.39], "C67": [-0.4, -1.61, -2.43], "C105": [-2.09, -2.13, 0.06], "C96": [0.86, -2.89, 0.07], "C94": [2.11, 2.16, 0.0], "C92": [-0.89, 2.94, 0.0], "C62": [1.76, 0.54, -2.54], "C61": [-1.31, 1.3, -2.54], "C99": [-3.06, 0.76, 0.0], "C102": [3.06, -0.75, 0.03], "C121": [-1.73, -0.5, 2.64], "C131": [1.29, -1.28, 2.66], "Si136": [0.0, -0.02, 3.23]}}, "change of HSE06's formation energy in a cell of twice the area, eV": -0.01, "higher_forms_without_the_electronic_search": {"r²SCAN": [{"eV_higher": 0.23, "net_spin_moment_mu_B": 0, "new_bonds_angstrom": {"Si76–Si106": 2.49, "Si76–Si107": 2.39, "Si76–Si116": 2.53}}, {"eV_higher": 0.26, "net_spin_moment_mu_B": 0, "new_bonds_angstrom": {"Si76–Si106": 2.43, "Si106–Si107": 2.46, "Si106–Si116": 2.47}}]}}], "to_add_to_HSE06's_formation_energies_eV": {"with C from 4H-SiC that is in equilibrium with the element Si": -0.55}, "charges_tried_and_not_held": {"HSE06": {"−3": "an electron lay in the stack's own empty states, wholly or in part"}, "r²SCAN": {"+4": "a hole lay in the stack's own filled states, wholly or in part", "+3": "a hole lay in the stack's own filled states, wholly or in part"}}, "agreement_of_the_functionals": {"formation_energies_of_one_sign": "5 of 5"}, "run_times": ["r²SCAN relaxation in our DFT code, 66 runs (282 to 283 atoms): 42 to 1,038 s each on 16 vCPUs (AMD EPYC, AMD EPYC 9755, Intel Xeon, Intel Xeon 6975P-C).", "search of the defect's forms with the learned potential PET-MAD, 2 runs (282 atoms): 525 to 573 s each on 16 vCPUs (AMD EPYC).", "r²SCAN single point with a search for lower states in our DFT code, 6 runs (282 to 283 atoms): 91 to 171 s each on 16 vCPUs (AMD EPYC).", "r²SCAN rough single points on the proposed forms in our DFT code, 4 runs (282 atoms): 71 to 72 s each on 16 vCPUs (AMD EPYC).", "relaxations with a learned potential, and not DFT, 10 runs (282 atoms): 6 to 13 s each on one shared H100.", "HSE06 relaxation in our DFT code (283 atoms): 272 s on 16 vCPUs (AMD EPYC).", "HSE06 single point with a search for lower states in our DFT code (283 atoms): 34 s on one H100.", "HSE06 relaxation in our DFT code, 7 runs (282 to 566 atoms): 18 to 37 s each on one H200.", "HSE06 single point with a search for lower states in our DFT code, 13 runs (282 atoms): 31 to 122 s each on one H200.", "HISS single point with a search for lower states in our DFT code, 5 runs (282 to 283 atoms): 45 to 58 s each on one H200.", "HISS single point with a search for lower states in our DFT code (282 atoms): 56 s on one H100.", "TASK single point with a search for lower states in our DFT code, 6 runs (282 to 283 atoms): 86 to 244 s each on 16 vCPUs (AMD EPYC).", "HSE06 relaxation in our DFT code, 5 runs (565 atoms): 29 to 62 s each on one H100."]}